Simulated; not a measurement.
{"formula": "Sr2FeCrAsO3", "space_group": "P4/nmm", "property": "effective masses", "method": {"name": "r²SCAN without spin–orbit coupling or phonons, as the bare bands' conductivity masses, averaged over each edge's carriers at 300 K", "program": "The DFT code and BoltzTraP2 26.3.1", "known_error": "We have no test on magnets, whose masses depend strongly on the functional."}, "notes": ["A carrier's mass is the harmonic mean over directions.", "The distance to the next band is the least at one k-point, among the states within 0.1 eV of the edge.", "The masses are averaged over magnetic domains.", "The moments are held in their order, which a real crystal may have lost at 300 K. Another order, even of nearly the same energy, can halve or double a heavy mass.", "Values are capped at 50 mₑ. A heavier mass is only rough, and the interpolation's noise can make it far too light.", "The remaining notes are on the crystal's structure and ground state.", "In square sheets of Fe in tetrahedra, r²SCAN gives moments that are too large, and often a gap. Real crystals with such sheets are mostly metals, with smaller moments or, as in FeSe and LiFeAs, no magnetic order.", "r²SCAN can choose the wrong magnetic order, or give one to a crystal that really has none."], "caution": "Some of these results are doubtful; see the notes after them.", "values": {"electron_mass_mₑ": 1.9, "electron_masses_by_direction_mₑ": {"in the ab plane": 1.3, "along c": 14}, "electron_density_of_states_mass_mₑ": 2.0, "effective_density_of_conduction_states_at_300_K_per_cm3": 7e+19, "distance_to_the_next_conduction_band_of_its_spin_eV": 0.07, "hole_mass_mₑ": 1.1, "hole_masses_by_direction_mₑ": {"in the ab plane": 0.76, "along c": "over 50"}, "hole_density_of_states_mass_mₑ": 1.4, "effective_density_of_valence_states_at_300_K_per_cm3": 4.3e+19, "distance_to_the_next_valence_band_of_its_spin_eV": 0.7}, "structure": {"origin_choice": 2, "cell": {"a": 3.931, "c": 15.805}, "sites": [["Sr", "2c", 0.25, 0.25, 0.1967], ["Sr", "2c", 0.25, 0.25, 0.415], ["Fe", "2a", 0.75, 0.25, 0], ["Cr", "2c", 0.25, 0.25, 0.6885], ["As", "2c", 0.25, 0.25, 0.9088], ["O", "2c", 0.25, 0.25, 0.5695], ["O", "4f", 0.75, 0.25, 0.2967]], "relaxed_in": "r²SCAN", "starting_structure": "a calculated one from the Materials Project"}, "ground_state": {"method": "r²SCAN", "program": "dft", "energy_above_hull_meV_per_atom": 0, "magnetic_order": "antiferromagnetic"}, "notes_on_the_results": {"notes": ["Holes: 0.76 mₑ in the ab plane and 98 along c, with a harmonic mean of 1.13. Their density-of-states mass, with all bands and valleys, is 1.44 mₑ. At the edge's own wavevector, the next band of its spin lies 0.87 eV lower. Among the states within 0.1 eV of the edge, that vertical distance falls to about 0.70 eV.", "The gap of these bands, 0.33 eV, is well under HSE06's, 1.19, but HSE06 can overstate the gaps of such compounds, so either may be the nearer.", "The real crystal may be a metal, without these band edges.", "The magnetic cell is twice as large as the crystal's primitive cell. That folds the bands, so the next band can be the same one, brought from another wavevector.", "The remaining notes are on the crystal's structure and ground state.", "In its magnetic order, a distortion strains the crystal by up to 0.5%, which is averaged out in the structure that is given."]}, "run_times": {"this_property": ["r²SCAN single point with band energies, 5 runs (32 atoms, 100 k-points, spin-polarised): from 49 s (bands at 38 k-points) to 6.2 min (bands at 320 k-points) on 16 vCPUs, summing to 13 min.", "BoltzTraP2, band interpolation and Boltzmann transport (32 atoms, 6 bands, 496 irreducible k-points): 3 s on 4 vCPUs (AMD EPYC).", "Together these used 3.5 vCPU-hours."]}}